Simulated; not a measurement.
{"film": "amorphous In–Ga–Zn oxide (In:Ga:Zn = 1:4:1)", "defect": "an oxygen vacancy", "method": "Plane-wave PAW DFT in VASP 6.6.1, with the potentials In_d, Ga_d_GW, Zn, O and H, at 450 eV, in a periodic amorphous cell of about 72 metal atoms, made self-consistent at the one k-point (¼, ¼, ¼). Each run begins with a rough one in PBEsol, which in a charged cell gives a BRMIX warning, as it starts from neutral atoms. Every run is a single point at a structure that r²SCAN relaxed in our DFT code, in a cell that a learned potential had quenched. A defect's structure is a minimum from a search about one site. It needn't be the lowest there, nor its charge the stable one. The cell has one defect for about 100 O, and a uniform background cancels any charge. Its O are matched to the perfect film's by the least movement, which also names any vacant site, and a distance from the defect is from the nearest of that site and its H. The O K edge is the absorption of X-rays by one O's 1s electron, in the dipole approximation, as the mean of three polarisations. The cell is made self-consistent, without spin, with a whole 1s electron or half of one taken from that O and from the cell, in the meta-GGA r²SCAN or LAK. With that density held, the empty levels are found at four special k-points. A line's energy is its level, plus the cost in total energy of the whole hole in the same functional, plus one constant for each method, which puts crystalline ZnO's highest peak at 537.6 eV, the median of seven published spectra, which span 1.1 eV. Lines are Gaussians, 1 eV wide at half height, and there are no vibrations or excitations of a second electron. Everything is for 528 to 548 eV. The edge is where the cross-section first reaches 0.25 Mb, the mean energy is weighted by it, and a peak is a maximum that stands out by 3% of the highest. An initial-state shift is the depth of r²SCAN's 1s level with no hole, less the mean in the perfect cell. For that, the levels of the half of the atoms that lie furthest from the defect are aligned with the perfect cell's. The O is the hydroxyl's, or at a vacancy the one within 4 Å whose level the vacancy changes most, up or down. It's compared with the O at the same site of the perfect film. A film's spectrum would be the mean over all its O. The initial-state shifts aren't corrected for the charged defect's periodic images or background. In, Ga and Zn count as bonded to O within 2.65, 2.35 and 2.5 Å, and to H within 2.45, 2.2 and 2.25, and H to O within 1.3.", "film's_making": "The film is modelled by 8 cubic, periodic and stoichiometric cells of 174 atoms, with no surface and no hydrogen of their own. A learned potential cooled each from a melt, at 10 K/ps from 1,900 to 700 K, at no pressure. r²SCAN relaxed the cells to zero pressure, though a cube keeps a shear stress of about 1 GPa, and aged them: it put a vacancy (neutral, and +2) or a proton at each O, or a hydride beside each metal atom, relaxed, undid that and relaxed again, and kept any form that was over 0.04 eV lower with no O–O or metal–metal bond. A wider search can still find lower ones. A sputtered or ALD film isn't made so, and its structure may differ.", "known_errors": "At three sites in r²SCAN with a whole hole, a 3×3×3 mesh in place of the four k-points changed the cross-section by 1% on average, and moved the edge and peaks by at most 0.1 eV, though a faint peak can come or go. No larger cell was tried, and no second code has repeated a spectrum.", "lab_check": "Six measured peaks of crystalline β-Ga₂O₃, In₂O₃ and Mg(OH)₂ were compared with our nearest ones. On the scale that we had fixed beforehand, from the highest peaks of ZnO and MgO, r²SCAN's with a whole hole were 1.0 eV off on average, or 30% of the peaks' spacing, which misses our bar of 15%. That matched different peaks of MgO, so after seeing the spectra we set the scale here on ZnO alone. On it the miss is 0.5 eV (15%) with a whole hole in either functional, which is no fresh test. Half a hole does as well on the oxides, but gives no separate first peak in the hydroxide. The heights weren't checked, and we found no measured spectrum of a film like these or of a defect.", "series": "O K edges: oxygen vacancies in amorphous In–Ga–Zn oxide (In:Ga:Zn = 1:4:1)", "cell": {"name": "cell 4, site 108", "atoms_with_no_defect": "In12 Ga48 Zn12 O102", "side_Å": 12.87, "film's_density_g/cm³": 5.53}, "charge": "+2", "metals_about_the_vacant_site_in_the_perfect_film": "Ga2Zn", "atoms_within_4_Å_of_the_defect_or_described_below,_by_their_numbers_in_this_cell,_xyz_in_Å": "the vacant site: 0.00 0.00 0.00; Ga 21: -1.18 -1.13 -0.08; O 108: -1.17 0.46 1.08; Ga 34: 0.21 0.83 2.22; O 163: -1.85 -0.11 -1.64; O 152: 1.81 0.12 1.76; O 157: -0.19 -2.24 -1.34; O 97: 0.01 -2.22 1.40; Zn 63: -0.67 1.25 -2.25; Ga 39: 1.75 -1.73 1.64; O 93: 1.18 1.15 -2.90; O 168: -2.77 -1.93 0.43; O 145: 2.67 -2.19 0.12; Ga 20: 1.60 -2.80 -1.29; O 102: -1.40 2.95 -1.57; O 154: 0.44 2.67 2.42; O 160: 3.29 0.90 -1.32; Ga 49: -2.93 0.99 2.15; Ga 27: 2.60 -0.06 -2.77; O 80: 1.31 3.65 -0.38; O 151: -0.32 0.25 3.93; Ga 55: 2.70 2.68 -1.17", "about_this_form": ["The perfect film here is a lower form of the cell, to which the search for this defect led.", "The film doesn't go back once this defect is undone, so its changes include a lasting rearrangement."], "O": "atom 97", "is": "the most changed O within 4 Å", "neighbours_(and_how_many_O_each_metal_has)": "Ga at 1.82 Å (4 O), Ga at 1.87 Å (4 O), Ga at 2.19 Å (5 O)", "from_the_defect_Å": 2.62, "in_the_perfect_film": "Ga at 1.80 Å (4 O), Ga at 1.81 Å (4 O)", "moved_from_there_Å": 0.34, "initial-state_shift_in_r²SCAN_eV": 0.57, "of_which_the_change_from_the_perfect_film_eV": 0.89, "absorption_in_the_perfect_film": {"cross-section_in_Mb_at_every_0.5_eV_from_528_eV": {"r²SCAN, whole hole": "0.00 0.00 0.00 0.00 0.00 0.01 0.04 0.11 0.23 0.37 0.62 0.87 1.01 1.12 1.10 0.93 0.75 0.66 0.70 0.74 0.71 0.65 0.58 0.51 0.51 0.53 0.50 0.43 0.35 0.31 0.33 0.34 0.31 0.29 0.28 0.31 0.35 0.37 0.38 0.41 0.45", "r²SCAN, half a hole": "0.00 0.00 0.00 0.00 0.00 0.01 0.05 0.10 0.18 0.32 0.50 0.66 0.83 1.04 1.16 1.14 0.97 0.84 0.87 0.90 0.90 0.85 0.74 0.69 0.70 0.69 0.66 0.55 0.46 0.44 0.43 0.39 0.34 0.32 0.33 0.36 0.38 0.41 0.42 0.46 0.48", "LAK, whole hole": "0.00 0.00 0.00 0.00 0.00 0.01 0.05 0.14 0.25 0.38 0.63 0.88 1.03 1.12 1.09 0.90 0.72 0.63 0.65 0.69 0.68 0.61 0.55 0.49 0.49 0.51 0.48 0.41 0.34 0.30 0.32 0.34 0.32 0.28 0.28 0.30 0.34 0.36 0.38 0.41 0.44"}, "peaks_in_eV_(and_Mb)": {"r²SCAN, whole hole": "534.7 (1.13), 537.5 (0.74)", "r²SCAN, half a hole": "535.1 (1.17), 537.8 (0.91)", "LAK, whole hole": "534.6 (1.13), 537.6 (0.70), 543.4 (0.34)"}, "edge_eV": {"r²SCAN, whole hole": 532.1, "r²SCAN, half a hole": 532.28, "LAK, whole hole": 532.01}, "mean_energy_eV": {"r²SCAN, whole hole": 538.47, "r²SCAN, half a hole": 538.81, "LAK, whole hole": 538.42}}, "absorption_with_the_defect": {"cross-section_in_Mb_at_every_0.5_eV_from_528_eV": {"r²SCAN, whole hole": "0.00 0.00 0.00 0.00 0.00 0.00 0.01 0.03 0.11 0.32 0.65 1.00 1.11 0.95 0.91 0.97 0.99 0.94 0.78 0.68 0.59 0.57 0.59 0.62 0.63 0.58 0.51 0.44 0.42 0.43 0.43 0.43 0.41 0.39 0.36 0.33 0.32 0.33 0.33 0.32 0.32", "r²SCAN, half a hole": "0.00 0.00 0.00 0.00 0.00 0.00 0.01 0.04 0.11 0.24 0.49 0.84 0.95 0.89 0.96 1.03 1.13 1.13 1.01 0.86 0.77 0.75 0.78 0.83 0.81 0.77 0.68 0.60 0.57 0.54 0.53 0.52 0.49 0.46 0.42 0.39 0.39 0.38 0.36 0.35 0.37", "LAK, whole hole": "0.00 0.00 0.00 0.00 0.00 0.00 0.01 0.05 0.16 0.40 0.70 0.96 1.03 0.92 0.91 0.97 0.96 0.86 0.72 0.64 0.56 0.54 0.56 0.59 0.61 0.56 0.50 0.44 0.43 0.44 0.42 0.41 0.41 0.38 0.35 0.33 0.32 0.32 0.32 0.32 0.32"}, "peaks_in_eV_(and_Mb)": {"r²SCAN, whole hole": "533.9 (1.12), 536.1 (0.99), 539.8 (0.64)", "r²SCAN, half a hole": "533.9 (0.96), 536.2 (1.15), 539.6 (0.83)", "LAK, whole hole": "533.8 (1.04), 535.7 (0.97), 539.9 (0.61)"}, "edge_eV": {"r²SCAN, whole hole": 532.37, "r²SCAN, half a hole": 532.53, "LAK, whole hole": 532.24}, "mean_energy_eV": {"r²SCAN, whole hole": 538.59, "r²SCAN, half a hole": 538.98, "LAK, whole hole": 538.55}}, "change_from_the_perfect_film_eV": {"edge": {"r²SCAN, whole hole": 0.27, "r²SCAN, half a hole": 0.25, "LAK, whole hole": 0.22}, "mean energy": {"r²SCAN, whole hole": 0.11, "r²SCAN, half a hole": 0.16, "LAK, whole hole": 0.13}}, "run_times": ["r²SCAN ground state, with core levels and field gradients, in VASP, 2 runs (173 to 174 atoms): 842 to 986 s each on 16 vCPUs (AMD EPYC).", "r²SCAN single point with a core hole, and its absorption at that density, in VASP, 2 runs (173 to 174 atoms): 1,592 to 2,646 s each on 16 vCPUs (AMD EPYC).", "r²SCAN single point with half a core hole, and its absorption at that density, in VASP, 2 runs (173 to 174 atoms): 1,818 to 2,528 s each on 16 vCPUs (Intel Xeon).", "LAK single point with a core hole, and its absorption at that density, in VASP, 2 runs (173 to 174 atoms): 1,316 to 2,469 s each on 16 vCPUs (AMD EPYC).", "LAK ground state, with core levels and field gradients, in VASP, 2 runs (173 to 174 atoms): 903 to 1,135 s each on 16 vCPUs (AMD EPYC)."]}